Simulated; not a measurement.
{"formula": "Ag4SiS4", "space_group": "C2", "property": "Raman spectrum", "method": {"name": "harmonic modes at Γ, from force constants, Born charges and Raman tensors by perturbation theory in r²SCAN, with Placzek's formula for a powder's areas at 532 nm and 300 K, off resonance", "program": "The DFT code, with our own scripts for the modes, their symmetries and their areas", "known_error": "In our tests on 40 insulators, half of 110 measured Raman lines were met within 1.4%, and nine in ten within 7%; none of those crystals had an imaginary mode at Γ."}, "notes": ["Strongest means of largest area. Widths aren't calculated, and a narrow line may stand taller.", "A mode whose frequency is imaginary or zero has no Raman strength.", "Only a few kinds of bond are examined in naming a mode's motion, so it may also stretch others.", "A negative frequency is an imaginary one.", "Stability away from Γ wasn't calculated.", "The remaining notes are on the crystal's structure and ground state.", "r²SCAN puts Cu's and Ag's filled d levels too high, so such a compound's gap is typically 0.6 to 1.1 eV too narrow, and can close."], "caution": "Some of these results are doubtful; see the notes after them.", "structure": {"cell": {"a": 11.273, "b": 6.358, "c": 6.04, "beta": 121.05}, "sites": [["Ag", "2a", 0, 0, 0], ["Ag", "2b", 0, 0.4068, 0.5], ["Ag", "4c", 0.1456, 0.0233, 0.6143], ["Si", "2a", 0, 0.5085, 0], ["S", "4c", 0.1264, 0.6902, 0.3415], ["S", "4c", 0.1464, 0.3121, 0.9682]], "relaxed_in": "r²SCAN", "starting_structure": "a calculated one from the Alexandria database"}, "values": {"lines_allowed_by_symmetry": 24, "strongest_line_cm-1": null, "strongest_line_percent_of_area": null, "strongest_line_efficiency_1e-9_per_cm_per_sr": null, "total_efficiency_1e-9_per_cm_per_sr": null, "lines": [{"frequency_cm-1": -49, "symmetry": "B", "area_percent_of_strongest": null, "kinetic_energy_and_motion": "Ag 92%"}, {"frequency_cm-1": 24, "symmetry": "B", "area_percent_of_strongest": null, "kinetic_energy_and_motion": "Ag 92%"}, {"frequency_cm-1": 37, "symmetry": "B", "area_percent_of_strongest": null, "kinetic_energy_and_motion": "Ag 78%, S 17%"}, {"frequency_cm-1": 38, "symmetry": "A", "area_percent_of_strongest": null, "kinetic_energy_and_motion": "Ag 96%"}, {"frequency_cm-1": 61, "symmetry": "B", "area_percent_of_strongest": null, "kinetic_energy_and_motion": "Ag 85%"}, {"frequency_cm-1": 64, "symmetry": "A", "area_percent_of_strongest": null, "kinetic_energy_and_motion": "Ag 79%, S 17%"}, {"frequency_cm-1": 88, "symmetry": "A", "area_percent_of_strongest": null, "kinetic_energy_and_motion": "Ag 88%"}, {"frequency_cm-1": 95, "symmetry": "B", "area_percent_of_strongest": null, "kinetic_energy_and_motion": "Ag 90%"}, {"frequency_cm-1": 112, "symmetry": "B", "area_percent_of_strongest": null, "kinetic_energy_and_motion": "Ag 43%, S 43%"}, {"frequency_cm-1": 125, "symmetry": "A", "area_percent_of_strongest": null, "kinetic_energy_and_motion": "Ag 92%"}, {"frequency_cm-1": 133, "symmetry": "B", "area_percent_of_strongest": null, "kinetic_energy_and_motion": "S 69%, Ag 26%; stretches Ag–S"}, {"frequency_cm-1": 144, "symmetry": "A", "area_percent_of_strongest": null, "kinetic_energy_and_motion": "Ag 50%, S 41%"}, {"frequency_cm-1": 157, "symmetry": "B", "area_percent_of_strongest": null, "kinetic_energy_and_motion": "S 88%; turns SiS₄ groups"}, {"frequency_cm-1": 173, "symmetry": "A", "area_percent_of_strongest": null, "kinetic_energy_and_motion": "S 82%; turns SiS₄ groups"}, {"frequency_cm-1": 190, "symmetry": "B", "area_percent_of_strongest": null, "kinetic_energy_and_motion": "S 62%, Ag 23%, Si 15%; stretches Ag–S"}, {"frequency_cm-1": 224, "symmetry": "A", "area_percent_of_strongest": null, "kinetic_energy_and_motion": "S 97%; bends SiS₄ groups"}, {"frequency_cm-1": 238, "symmetry": "A", "area_percent_of_strongest": null, "kinetic_energy_and_motion": "S 84%; bends SiS₄ groups"}, {"frequency_cm-1": 241, "symmetry": "B", "area_percent_of_strongest": null, "kinetic_energy_and_motion": "S 83%; bends SiS₄ groups"}, {"frequency_cm-1": 253, "symmetry": "A", "area_percent_of_strongest": null, "kinetic_energy_and_motion": "S 98%; bends SiS₄ groups"}, {"frequency_cm-1": 287, "symmetry": "B", "area_percent_of_strongest": null, "kinetic_energy_and_motion": "S 84%; bends SiS₄ groups"}, {"frequency_cm-1": 374, "symmetry": "A", "area_percent_of_strongest": null, "kinetic_energy_and_motion": "S 100%; stretches Si–S symmetrically"}, {"frequency_cm-1": 470, "symmetry": "B", "area_percent_of_strongest": null, "kinetic_energy_and_motion": "Si 61%, S 39%; stretches Si–S antisymmetrically"}, {"frequency_cm-1": 474, "symmetry": "A", "area_percent_of_strongest": null, "kinetic_energy_and_motion": "Si 60%, S 40%; stretches Si–S antisymmetrically"}, {"frequency_cm-1": 495, "symmetry": "B", "area_percent_of_strongest": null, "kinetic_energy_and_motion": "Si 64%, S 36%; stretches Si–S antisymmetrically"}], "optical_modes_by_where_symmetry_allows_them": {"Raman and infrared": "11A + 13B"}, "mean_electronic_permittivity": 7.36}, "ground_state": {"method": "r²SCAN", "program": "dft", "energy_above_hull_meV_per_atom": 87, "magnetic_order": "none"}, "notes_on_the_results": {"notes": ["Its lines under 50 cm⁻¹ aren't counted among the strongest, in the shares or in the efficiencies. They lie close to the laser's own line, and their areas go nearly as the inverse square of an unsure frequency. As calculated, and in percent of the strongest line above 50 cm⁻¹, those areas are 4 at 24, 6 at 37 and 19 at 38 cm⁻¹.", "By the unsettled areas, the line of largest area above 50 cm⁻¹, at 253 cm⁻¹ and of symmetry A, has an efficiency of 2785 × 10⁻⁹ per cm and steradian, and 44% of the area of all the transverse lines above 50 cm⁻¹. Together, they have 6338 × 10⁻⁹ per cm and steradian.", "No strongest line or area counts as a value, since the structure is unstable as calculated.", "In the vibration at 253 cm⁻¹, with the largest move of an atom taken as 0.1 Å, the first-order changes of length include −0.09 to +0.10 Å for Ag–S (2.50 to 2.81 Å long, and changing most at 2.75).", "For the three strongest lines above 50 cm⁻¹ by the unsettled areas, the sites with at least 15% of the kinetic energy are: S2 (73%) and S1 (25%) in the A line at 253 cm⁻¹; S1 (51%) and S2 (49%) in the A line at 374 cm⁻¹; S1 (65%) and S2 (16%) in the A line at 173 cm⁻¹. An element's sites are numbered in the structure's order.", "With a least direct gap of only 1.16 eV in r²SCAN, the Raman strengths are rough, and in our test a gap of 1.2 eV gave ZnO the wrong strongest line. They grow fast as a gap narrows, so any error in the gap shows in them, and a laser of 2.33 eV that is near the real gap, or above it, gives other strengths, by resonance.", "An imaginary frequency means that in r²SCAN the crystal would distort along that vibration. Moving the atoms along the vibration at 49i cm⁻¹ would lower the space group to P1.", "Polar modes are given at their transverse frequencies, with only the Raman area that is scattered within about 15 cm⁻¹ of those. Their longitudinal and oblique waves scatter at other frequencies, up to 514 cm⁻¹, and are left out of the lines, the total and the shares."]}, "run_times": {"this_property": ["r²SCAN DFPT Γ-point phonons, permittivity and Born charges with their ground state (9 atoms, 5×5×5 k-mesh, further k-points of its own for the field's response): 2.7 min on 16 vCPUs (Intel Xeon).", "r²SCAN DFPT Raman tensors and χ⁽²⁾ with their ground state (9 atoms, 4×4×4 k-mesh, 8×8×8 k-mesh for the density and further k-points of its own for the field's response): 9.8 min on 16 vCPUs (Intel Xeon).", "Together these used 3.3 vCPU-hours."]}}